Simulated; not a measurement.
{"conductor": "RuAl (CsCl type)", "grain_boundary": "asymmetric 52.2° boundary (3 -4 0)/(2 -11 10) (Σ75)", "guest": "C", "series": ["C at the asymmetric 52.2° boundary (3 -4 0)/(2 -11 10) (Σ75) of RuAl (CsCl type)", "3.0 guests per nm² at the asymmetric 52.2° boundary (3 -4 0)/(2 -11 10) (Σ75) of RuAl (CsCl type)"], "method_of_the_energies": "Plane-wave PAW DFT in our DFT code, at 0 K, without vibrations or spin–orbit coupling. The periodic cell has 318 atoms, and two boundaries about 16 Å apart, which an inversion makes alike. r²SCAN relaxed its atoms (to 0.015 eV/Å, on a coarser mesh, and without the program's test for saddles) and its third vector. The energies are single points on a mesh of 16 k-points in the whole zone, in a single layer along the normal, with a Gaussian smearing of 0.15 eV extrapolated to none, and with the search for lower electronic states on. Those in PBEsol and RPBE are on r²SCAN's structures, scaled evenly to each method's own bulk volume. The plane waves fade out smoothly around 540 eV in r²SCAN, 510 eV in PBEsol and 510 eV in RPBE. The segregation energy is the mean cost of moving a guest to the boundary from the perfect crystal, so a negative one favours the boundary. In the perfect crystal the guest is taken as an added atom, and has the lowest of 2 forms that r²SCAN relaxed, in holes that a learned potential proposed. That cell is fixed, and has 144 sites and 70 k-points. Any of the host's formula units that are gained or lost count at the bulk's energy. The clean boundary has the same cutoffs and k-points.", "method_of_the_resistance": "Landauer transmission at zero bias between two semi-infinite perfect crystals, from plane-wave PAW DFT in our DFT code, in r²SCAN, PBEsol and LAK (the meta-GGA of Lebeda, Aschebrock and Kümmel), all on one structure. The junction's potential comes from a slab of 462 atoms, with about 15 Å or more of each crystal, k-points that span 38 Å or more, a Gaussian smearing of 0.1 eV and no search for lower electronic states. Each crystal's potential comes from a bulk run of its own. The plane waves fade out smoothly around 540 eV in r²SCAN, 510 eV in PBEsol and 570 eV in LAK. The conductance per area, G, is averaged over the electrons' energies at 300 K, with the atoms at rest, and is summed over 50 inequivalent k-points in r²SCAN, on a fixed mesh of 12×8. With G₁ and G₂ the perfect crystals' ballistic conductances, the specific resistance is 1/G − (1/G₁ + 1/G₂)/2, a formula that takes the arriving electrons' directions to be randomised. 1 fΩ m² is 10⁻¹⁵ Ω m². The junction is one boundary of the periodic cell, cut midway to the next on each side, and not relaxed again. The program's second, refined self-consistent run was left out.", "structure_found_by": "The clean boundary is the lowest that r²SCAN relaxed after a search on learned potentials. Each of its repeats was given 4 guests. 4 independent searches, and one more from their best, made 10,378 trials on the learned NEP89 and PET-MAD-XS, many with annealing, that varied the guests' places and the host's atoms. The learned PET-MAD ranked the best, and another learned potential annealed the lowest again. r²SCAN relaxed 16 candidates, and this is the lowest that ended soundly, as the relaxation's mesh ranked them. No larger repeat was tried, and the search kept the boundary to a layer about 10 Å thick. The host could rebuild, so the added resistance includes any change of the host's own form, and the segregation energy any gain that the clean boundary's search had missed.", "tests": "For three lone O and C atoms at such boundaries in Ru and Cu, finer meshes at the boundary changed the segregation energy by at most 0.025 eV (2.5%). A finer sum over k-points, with 15 Å of each crystal in place of 11, changed the added resistance by at most 3% of itself. Thicker grains weren't tested with a guest. Without one, grains about 1.7 times as thick changed the resistance by 7% in MoSi2, by 4% in Cu and by under 2% in seven other conductors. On 15 ordered grain boundaries in 11 conductors, 25 Å of each crystal in the slab changed the resistance by at most 0.5%. As a second code, SIESTA with TBtrans repeated 21 of our smaller general boundaries and faults in PBEsol, on the same structures and by the same formula. Of those, 9 had guests, and all were drawn at random. Our DFT code's whole resistance differed from SIESTA's by a median 0.9%, and by at most 19%.", "lab_check": "We found no usable measurement of what a known amount of an impurity adds to a boundary's resistance. On elemental metals' clean boundaries this method missed its lab check, as in earlier studies, since real polycrystals resisted up to several times as much. These energies haven't been compared with measurements.", "geometry": {"chosen": "At random, from the boundaries with unlike planes on the two sides that fit a small periodic cell, are turned by over 15° and lie over 10° from a symmetric one, leaving out those near Σ3 to Σ11. It stands for a general boundary, but isn't a draw from a real film's.", "lower grain": {"plane": "(3 -4 0)", "along_x": "[0 0 -1]"}, "upper grain": {"plane": "(2 -11 10)", "along_x": "[-1 -2 -2]"}, "disorientation_deg": 52.2, "that_smallest_equivalent_rotation's_axis_from_the_boundary's_normal_deg": 90, "sigma": 75, "largest_strain_of_either_grain_in_the_plane_percent": 0.0, "r²SCAN_lattice_constants_A": [2.983, 2.983, 2.983]}, "doubts": ["Some of these results are doubtful; see the notes after them."], "guests_per_nm2": 3.0, "segregation_energy_eV": {"r²SCAN": -1.37, "PBEsol": -1.33, "RPBE": -1.26}, "resistance": {"r²SCAN": {"specific_resistance_fOhm_m2": 1.93, "conductance_per_fOhm_m2": 0.3752, "perfect_crystal's_ballistic_conductance_per_fOhm_m2": {"lower grain": 1.36, "upper grain": 1.36}, "percent_of_channels_reflected": {"lower grain": 72.4, "upper grain": 72.5}, "percent_that_must_reflect_for_want_of_a_channel_at_the_same_wavevector_of_this_cell": {"lower grain": 4.0, "upper grain": 4.0}, "change_in_the_resistance_on_every_other_k_point_percent": -0.7}, "PBEsol": {"specific_resistance_fOhm_m2": 1.85, "conductance_per_fOhm_m2": 0.3878, "perfect_crystal's_ballistic_conductance_per_fOhm_m2": {"lower grain": 1.36, "upper grain": 1.37}, "percent_of_channels_reflected": {"lower grain": 71.5, "upper grain": 71.6}, "percent_that_must_reflect_for_want_of_a_channel_at_the_same_wavevector_of_this_cell": {"lower grain": 4.0, "upper grain": 4.0}, "change_in_the_resistance_on_every_other_k_point_percent": -0.3}, "LAK": {"specific_resistance_fOhm_m2": 2.05, "conductance_per_fOhm_m2": 0.3592, "perfect_crystal's_ballistic_conductance_per_fOhm_m2": {"lower grain": 1.35, "upper grain": 1.36}, "percent_of_channels_reflected": {"lower grain": 73.4, "upper grain": 73.6}, "percent_that_must_reflect_for_want_of_a_channel_at_the_same_wavevector_of_this_cell": {"lower grain": 4.0, "upper grain": 4.0}, "change_in_the_resistance_on_every_other_k_point_percent": 0.3}}, "its_range_across_methods_as_percent_of_their_mean": 10.4, "resistivity_that_one_such_boundary_across_a_line_every_10_nm_would_add_uOhm_cm": {"r²SCAN": 19.3, "PBEsol": 18.5, "LAK": 20.5}, "the_clean_boundary": {"r²SCAN_energy_J_m2": 1.7, "specific_resistance_fOhm_m2": {"r²SCAN": 1.34, "PBEsol": 1.28, "LAK": 1.41}}, "added_resistance": {"fOhm_m2": {"r²SCAN": 0.59, "PBEsol": 0.57, "LAK": 0.63}, "as_percent_of_the_clean": {"r²SCAN": 44.0, "PBEsol": 44.3, "LAK": 44.8}, "agreement": "Every method has the resistance rise.", "fOhm_m2_on_every_other_k_point": {"r²SCAN": 0.59, "PBEsol": 0.57, "LAK": 0.64}}, "the_boundary": {"about": "In r²SCAN, against the perfect crystal with as many atoms. An atom is disturbed if its dozen or so nearest neighbours lie, as a root mean square, over 0.26 Å from their places on either side, where one of the wrong element counts as missing. Those counts, the distances and the holes are of the host's atoms alone. A guest's neighbours reach to 1.25 times its shortest bond to another element, allowing for the atoms' sizes.", "guests": [{"height_over_the_boundary's_plane_A": 0.1, "neighbours_A": [["Ru", 1.94], ["Ru", 1.98], ["Ru", 1.98], ["Ru", 2.06], ["Al", 2.1]], "Voronoi_volume_A3": 9.1, "Bader_charge_e": -1.33}, {"height_over_the_boundary's_plane_A": 1.2, "neighbours_A": [["Ru", 1.96], ["Ru", 2.01], ["Ru", 2.06], ["Ru", 2.06], ["Al", 2.11], ["Ru", 2.18]], "Voronoi_volume_A3": 9.1, "Bader_charge_e": -1.15}, {"height_over_the_boundary's_plane_A": -1.0, "neighbours_A": [["Ru", 1.94], ["Ru", 2.0], ["Ru", 2.04], ["Ru", 2.06], ["Ru", 2.1]], "Voronoi_volume_A3": 8.8, "Bader_charge_e": -1.08}, {"height_over_the_boundary's_plane_A": -1.0, "neighbours_A": [["Ru", 1.95], ["Ru", 1.98], ["Ru", 2.04], ["Ru", 2.05], ["Ru", 2.13], ["Al", 2.15]], "Voronoi_volume_A3": 8.7, "Bader_charge_e": -1.11}], "the_guest_in_the_bulk": {"sort": "an added atom", "neighbours_A": [["Al", 1.93], ["Al", 1.93], ["Ru", 2.02], ["Ru", 2.02], ["Ru", 2.02], ["Ru", 2.02]], "Voronoi_volume_A3": 7.9, "Bader_charge_e": -1.61}, "with_the_guests": {"repeat's_area_A2": 133.5, "excess_volume_A3_per_A2": 0.57, "disturbed_atoms_per_nm2": 40.5, "thickness_of_their_layer_A": 6.0, "change_in_pairs_within_2.78_A_per_nm2": {"Al–Al": 8.2, "Al–Ru": -38.2, "Ru–Ru": 3.7}, "shortest_distances_A": {"Al–Al": {"here": 2.52, "in_the_bulk": 2.98}, "Al–Ru": {"here": 2.37, "in_the_bulk": 2.58}, "Ru–Ru": {"here": 2.43, "in_the_bulk": 2.98}}, "roomiest_hole's_distance_to_its_atoms_A": {"here": 2.3, "in_the_bulk": 1.67}}, "clean": {"repeat's_area_A2": 133.5, "excess_volume_A3_per_A2": 0.36, "disturbed_atoms_per_nm2": 35.2, "thickness_of_their_layer_A": 5.2, "change_in_pairs_within_2.78_A_per_nm2": {"Al–Al": 6.7, "Al–Ru": -33.0, "Ru–Ru": 10.5}, "shortest_distances_A": {"Al–Al": {"here": 2.46, "in_the_bulk": 2.98}, "Al–Ru": {"here": 2.38, "in_the_bulk": 2.58}, "Ru–Ru": {"here": 2.37, "in_the_bulk": 2.98}}, "roomiest_hole's_distance_to_its_atoms_A": {"here": 2.21, "in_the_bulk": 1.67}}}, "structure": {"repeat_in_the_plane_A": [[8.9491, 0.0, 0.0], [-2.983, 14.9152, 0.0]], "lower_crystal": {"fills_the_heights_below_A": -0.149, "vectors_A": [[-2.983, 0.0, 0.0], [0.0, -14.9152, 0.0], [0.0, -4.1763, 0.5966]], "atoms_A": [["Ru", 4.475, 7.458, 0.0], ["Al", 2.983, 9.546, -0.298]]}, "atoms_between_A": [["Ru", 4.468, 7.46, 0.0], ["Ru", 1.498, 7.455, 0.0], ["Ru", -1.492, 7.458, 0.0], ["Al", 2.986, 5.361, 0.301], ["Al", 5.964, 5.371, 0.303], ["Al", 0.005, 5.372, 0.309], ["Ru", 7.463, 3.289, 0.624], ["Ru", 1.489, 3.284, 0.626], ["Ru", 4.485, 3.286, 0.626], ["Al", 5.991, 1.195, 0.914], ["Al", 2.979, 1.198, 0.918], ["Al", -0.002, 1.2, 0.925], ["Ru", 1.495, 14.017, 1.16], ["Ru", 4.485, 14.01, 1.164], ["Ru", -1.498, 14.013, 1.172], ["Al", 2.98, 11.93, 1.471], ["Al", -0.003, 11.929, 1.478], ["Al", 5.962, 11.925, 1.483], ["Ru", -1.501, 9.843, 1.78], ["Ru", 4.463, 9.847, 1.785], ["Ru", 1.485, 9.849, 1.785], ["Al", 0.001, 7.755, 2.078], ["Al", 5.941, 7.752, 2.083], ["Al", 2.977, 7.757, 2.085], ["Ru", 7.448, 5.669, 2.39], ["Ru", 4.463, 5.66, 2.391], ["Ru", 1.496, 5.666, 2.394], ["Al", 2.971, 3.58, 2.734], ["Al", 0.003, 3.584, 2.743], ["Al", 5.997, 3.587, 2.746], ["Ru", 4.503, 1.51, 2.971], ["Ru", 1.493, 1.488, 2.997], ["Ru", 7.48, 1.488, 3.022], ["Al", 0.011, 14.302, 3.213], ["Al", 3.011, 14.3, 3.218], ["Al", 5.97, 14.293, 3.247], ["Ru", -1.492, 12.207, 3.577], ["Ru", 1.497, 12.22, 3.578], ["Ru", 4.456, 12.217, 3.582], ["Al", 5.926, 10.151, 3.873], ["Al", -0.004, 10.155, 3.88], ["Al", 2.959, 10.152, 3.89], ["Ru", -1.516, 8.085, 4.134], ["Ru", 1.482, 8.074, 4.163], ["Ru", 4.43, 8.067, 4.178], ["Al", -0.017, 5.962, 4.426], ["Al", 5.933, 5.966, 4.458], ["Al", 2.974, 5.959, 4.486], ["Ru", 4.49, 3.887, 4.819], ["Ru", 1.479, 3.874, 4.862], ["Ru", 7.497, 3.882, 4.899], ["Al", 3.027, 1.827, 5.032], ["Al", 6.013, 1.825, 5.096], ["Al", 0.037, 1.808, 5.138], ["Ru", 1.539, 14.634, 5.277], ["Ru", -1.442, 14.614, 5.307], ["Ru", 4.502, 14.597, 5.365], ["Al", 5.962, 12.563, 5.584], ["Al", 0.025, 12.575, 5.594], ["Al", 2.955, 12.536, 5.677], ["Ru", -1.544, 10.516, 6.066], ["Ru", 4.451, 10.515, 6.069], ["Al", 5.941, 8.292, 6.118], ["Al", -0.046, 8.292, 6.129], ["Ru", 1.392, 10.52, 6.136], ["Al", 2.91, 8.426, 6.238], ["Ru", 7.416, 6.267, 6.534], ["Ru", 1.406, 6.257, 6.539], ["Ru", 4.414, 6.298, 6.647], ["Al", 3.003, 4.166, 6.844], ["Al", 5.964, 4.236, 6.871], ["Al", 0.039, 4.111, 7.088], ["Al", 3.111, 0.004, 7.207], ["Al", -2.862, 14.841, 7.259], ["Ru", 4.575, 2.11, 7.263], ["Al", 3.001, 14.82, 7.268], ["Ru", 1.662, 2.035, 7.27], ["C", 5.822, 10.012, 7.405], ["C", -0.078, 10.044, 7.41], ["Ru", 7.518, 2.021, 7.412], ["Ru", 4.415, 8.902, 8.372], ["Al", 2.792, 6.854, 8.387], ["Ru", -1.626, 9.023, 8.394], ["Ru", 1.225, 8.824, 8.438], ["Al", 5.959, 6.865, 8.452], ["Al", -0.148, 6.696, 8.456], ["Al", 2.693, 10.942, 8.487], ["Ru", 5.872, 11.621, 8.5], ["C", 6.01, 2.694, 8.502], ["Ru", -0.017, 11.428, 8.768], ["Ru", 3.971, 13.094, 8.871], ["Ru", -1.208, 14.152, 9.129], ["Al", 1.443, 13.585, 9.235], ["Ru", 5.845, 0.904, 9.499], ["Al", 3.317, 1.483, 9.539], ["Ru", 0.886, 2.278, 9.595], ["Al", 8.302, 0.223, 9.642], ["C", -1.656, 12.268, 9.686], ["Ru", 4.967, 3.625, 9.851], ["Al", 7.479, 2.894, 9.984], ["Al", 2.503, 4.273, 10.058], ["Ru", 0.073, 4.898, 10.117], ["Ru", 4.171, 6.286, 10.223], ["Al", 6.614, 5.551, 10.521], ["Ru", -0.943, 7.723, 10.559], ["Al", 1.506, 7.041, 10.62], ["Ru", 3.022, 9.085, 10.634], ["Al", 5.537, 8.446, 10.68], ["Ru", -1.893, 10.524, 10.765], ["Al", 0.583, 9.81, 10.79], ["Al", 4.494, 11.161, 10.913], ["Ru", 2.066, 11.878, 10.929], ["Ru", 6.019, 13.209, 11.19], ["Al", -0.358, 12.62, 11.309], ["Al", 3.487, 13.971, 11.344], ["Ru", 0.977, 14.731, 11.436], ["Al", 1.463, 0.479, 11.517], ["Ru", 7.931, 1.169, 11.804], ["Al", 5.439, 1.899, 11.833], ["Ru", 2.972, 2.55, 11.847], ["Al", 0.528, 3.25, 12.064], ["Ru", 6.986, 3.912, 12.212], ["Al", 4.506, 4.65, 12.284], ["Ru", 2.039, 5.33, 12.331], ["Al", -0.436, 6.013, 12.466], ["Al", 3.534, 7.435, 12.575], ["Ru", 6.019, 6.758, 12.583], ["Ru", 1.033, 8.147, 12.75], ["Al", -1.446, 8.845, 12.817], ["Ru", 5.023, 9.535, 12.865], ["Al", 2.542, 10.221, 12.932], ["Ru", 0.05, 10.897, 13.06], ["Al", 6.506, 11.601, 13.164], ["Ru", 4.014, 12.295, 13.218], ["Al", 1.536, 12.988, 13.311], ["Ru", -0.984, 13.708, 13.468], ["Al", 5.49, 14.345, 13.575], ["Ru", 5.973, 0.163, 13.662], ["Al", 3.489, 0.879, 13.767], ["Ru", 1.006, 1.541, 13.878], ["Al", 7.468, 2.256, 14.084], ["Ru", 4.977, 2.956, 14.126], ["Al", 2.502, 3.636, 14.196], ["Ru", 0.023, 4.345, 14.343], ["Al", 6.478, 5.044, 14.462], ["Ru", 3.994, 5.75, 14.52], ["Al", 1.516, 6.431, 14.604], ["Ru", -0.971, 7.131, 14.714], ["Al", 5.486, 7.839, 14.822], ["Ru", 3.015, 8.522, 14.87], ["Al", 0.522, 9.225, 14.999], ["Ru", -1.964, 9.919, 15.081], ["Al", 4.501, 10.609, 15.154], ["Ru", 2.02, 11.303, 15.23], ["Al", -0.465, 11.996, 15.338], ["Ru", 5.994, 12.691, 15.464], ["Al", 3.507, 13.378, 15.535], ["Ru", 1.016, 14.084, 15.621], ["Al", -1.473, 14.8, 15.777], ["Ru", 7.974, 0.55, 15.884], ["Al", 5.492, 1.261, 15.982]], "upper_crystal": {"fills_the_heights_above_A": 16.032, "vectors_A": [[-8.9491, 0.0, 0.0], [2.983, -14.9152, 0.0], [3.9774, 1.3921, 0.1989]], "atoms_A": [["Ru", 7.977, 0.565, 15.883], ["Al", 5.492, 1.261, 15.982]]}}, "notes_on_the_results": {"doubts": ["The host has changed its form, which the added resistance includes. With the guests taken out again, r²SCAN relaxes it to 0.40 eV a repeat above the clean form, where it has 1.62 fΩ m² against the clean form's 1.34."]}, "run_times": ["search for the boundary's low forms, on the learned potentials NEP89, PET-MAD-XS and PET-MAD, 5 runs: 7,601 to 7,695 s each on 32 vCPUs (AMD EPYC).", "anneals by molecular dynamics, and relaxations with a learned potential, and not DFT (318 atoms): 791 s on one shared H100.", "r²SCAN relaxation of a form of the boundary, in our DFT code, 16 runs (318 atoms): 18 to 32 s each on one H100.", "r²SCAN single points of the grains' perfect crystals, in our DFT code, 2 runs (2 atoms): 7 to 11 s each on one H200.", "r²SCAN relaxation of the clean boundary, in our DFT code (310 atoms): 16 s on one H200.", "relaxations of the guest in the perfect crystal's holes, on the learned potential PET-MAD (145 atoms): 98 s on 32 vCPUs (AMD EPYC).", "r²SCAN relaxation of the guest in the perfect crystal, in our DFT code, 2 runs (145 atoms): 13 to 14 s each on one H200.", "r²SCAN single point of the perfect supercell, in our DFT code, 2 runs (144 atoms): 10 to 57 s each on one H200.", "r²SCAN single point of the guest in the perfect crystal, in our DFT code (145 atoms): 65 s on one H200.", "PBEsol relaxation of the bulk, in our DFT code (2 atoms): 6 s on 16 vCPUs (AMD EPYC).", "PBEsol single point of the guest in the perfect crystal, in our DFT code (145 atoms): 35 s on one H200.", "PBEsol single point of the perfect supercell, in our DFT code (144 atoms): 30 s on one H200.", "RPBE relaxation of the bulk, in our DFT code (2 atoms): 6 s on 16 vCPUs (AMD EPYC).", "RPBE single point of the guest in the perfect crystal, in our DFT code (145 atoms): 37 s on one H200.", "RPBE single point of the perfect supercell, in our DFT code (144 atoms): 30 s on one H200.", "r²SCAN single point of the bicrystal with its guests, in our DFT code (318 atoms): 164 s on one H100.", "PBEsol single point of the bicrystal with its guests, in our DFT code (318 atoms): 74 s on one H100.", "PBEsol single points of the grains' perfect crystals, in our DFT code (2 atoms): 10 s on one H200.", "RPBE single point of the bicrystal with its guests, in our DFT code (318 atoms): 72 s on one H100.", "RPBE single points of the grains' perfect crystals, in our DFT code (2 atoms): 10 s on one H200.", "r²SCAN single point of the bicrystal, in our DFT code (310 atoms): 264 s on one H100.", "PBEsol single point of the bicrystal, in our DFT code (310 atoms): 63 s on one H200.", "RPBE single point of the bicrystal, in our DFT code (310 atoms): 69 s on one H200.", "r²SCAN transmission in our DFT code, 2 runs (458 to 462 atoms): 825 to 880 s each on one H100.", "PBEsol transmission in our DFT code (462 atoms): 734 s on one H100.", "LAK transmission in our DFT code (462 atoms): 954 s on one H100.", "r²SCAN transmission in our DFT code (458 atoms): 410 s on one H200.", "PBEsol transmission in our DFT code (458 atoms): 364 s on one H200.", "LAK transmission in our DFT code (458 atoms): 441 s on one H200.", "r²SCAN relaxation of the boundary with its guests taken out again, in our DFT code (310 atoms): 28 s on one H100."]}